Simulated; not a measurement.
{"formula": "Mg6PtAg3", "space_group": "P2_1/m", "property": "plasma frequency and Fermi velocity", "method": {"name": "r²SCAN", "program": "The DFT code and BoltzTraP2 26.3.1", "known_error": "In our tests on 28 metals, its plasma frequencies missed the measured ones by 13% in the median and were mostly too high, most of all in the magnets Fe and FeSn, at 1.7 and 2.6 times the measured."}, "notes": ["BoltzTraP2 interpolated the bands from 8970 irreducible k-points. The sums over the Fermi surface are at 300 K, without spin–orbit coupling. The plasma frequency is Drude's, unscreened. All electrons are taken to have one mean free path λ, which isn't calculated. Correlations that make electrons heavier are left out."], "values": {"plasma_frequency_eV": 6.1, "rms_fermi_velocity_1e5_m_per_s": 9.51, "resistivity_times_mean_free_path_1e-16_ohm_m2": 13.3, "lowest_plasma_frequency_eV": 5.55, "highest_plasma_frequency_eV": 6.66, "resistivity_times_mean_free_path_along_best_axis_1e-16_ohm_m2": 11.3, "resistivity_times_mean_free_path_along_worst_axis_1e-16_ohm_m2": 15.6}, "structure": {"cell": {"a": 8.21, "b": 4.588, "c": 9.875, "beta": 104.03}, "sites": [["Mg", "2e", 0.0398, 0.25, 0.4023], ["Mg", "2e", 0.2735, 0.25, 0.9944], ["Mg", "2e", 0.3535, 0.25, 0.2946], ["Mg", "2e", 0.4344, 0.25, 0.6049], ["Mg", "2e", 0.6428, 0.25, 0.1768], ["Mg", "2e", 0.8589, 0.25, 0.8128], ["Pt", "2e", 0.56, 0.25, 0.8803], ["Ag", "2e", 0.1466, 0.25, 0.7033], ["Ag", "2e", 0.743, 0.25, 0.5065], ["Ag", "2e", 0.9551, 0.25, 0.1039]], "relaxed_in": "r²SCAN", "starting_structure": "a calculated one from the Alexandria database"}, "ground_state": {"method": "r²SCAN", "program": "dft", "energy_above_hull_meV_per_atom": 47, "magnetic_order": "none"}, "notes_on_the_results": {"notes": ["The plasma frequency is 6.66 eV along b, 6.05 at 11° from the normal to the bc plane and 5.55 at 11° from c, with a root mean square of 6.10. On their own k-mesh, these sums have 0.28 states per eV and atom at the Fermi level.", "The resistivity times λ is 11.3 × 10⁻¹⁶ Ω m² along b, 13.6 at 6° from the normal to the bc plane and 15.6 at 6° from c, with a harmonic mean of 13.3."]}, "run_times": {"this_property": ["r²SCAN single point with band energies, 27 runs (20 atoms, 120 k-points): from 42 s (bands at 63 k-points) to 2.1 min (bands at 641 k-points) on 16 vCPUs (Intel Xeon), summing to 36 min.", "BoltzTraP2, band interpolation and Boltzmann transport, 4 runs (20 atoms, 10 bands): from 5 s (63 irreducible k-points) to 14 s (429 irreducible k-points) on 4 vCPUs (AMD EPYC), summing to 39 s.", "BoltzTraP2, band interpolation and Boltzmann transport, 2 runs (20 atoms, 10 bands): 25 s (3,206 irreducible k-points) and 4.1 min (8,970 irreducible k-points) on 32 vCPUs.", "Together these used 12 vCPU-hours."]}}